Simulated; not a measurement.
{"formula": "RuZnSi4", "space_group": "I4/mcm", "property": "Bader charges", "method": {"name": "r²SCAN, with Bader's analysis of the density", "program": "our DFT code", "known_error": "In our tests on over 100 crystals, our DFT code's and VASP's mean charges of an element differed by 0.01 e in the median, and by about 0.3 e at most, in perchlorates, where our DFT code's match a calculation with all the electrons."}, "notes": ["A Bader charge is not an oxidation state: in a salt it's usually smaller, and in an alloy it also counts how the atoms share the space.", "Our own script averages the atoms' charges, and gives any maximum of the density on a bond between two like atoms of a non-metal or metalloid to those atoms.", "Electrons between the atoms, as in an electride, count as an atom's unless the density has a maximum there."], "structure": {"cell": {"a": 5.959, "c": 9.765}, "sites": [["Ru", "4a", 0, 0, 0.25], ["Zn", "4c", 0, 0, 0], ["Si", "16l", 0.1429, 0.6429, 0.139]], "relaxed_in": "r²SCAN", "starting_structure": "a calculated one from the Alexandria database"}, "values": {"mean_charges_e": {"Ru": -1.05, "Zn": 0.38, "Si": 0.17}, "mean_basin_volumes_Å3": {"Ru": 16.7, "Zn": 11.5, "Si": 14.6}}, "ground_state": {"method": "r²SCAN", "program": "our DFT code", "energy_above_hull_meV_per_atom": 135, "magnetic_order": "none"}, "run_times": {"this_property": ["Our DFT code, r²SCAN single point with Bader charges (12 atoms, 600 k-points): 67 s on 4 vCPUs (Intel Xeon)."]}}